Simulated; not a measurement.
{"formula": "MgCd2UO6", "space_group": "P2_1/c", "property": "Bader charges", "method": {"name": "r²SCAN, with Bader's analysis of the density", "program": "our DFT code", "known_error": "In our tests on over 100 crystals, our DFT code's and VASP's mean charges of an element differed by 0.01 e in the median, and by about 0.3 e at most, in perchlorates, where our DFT code's match a calculation with all the electrons."}, "notes": ["A Bader charge is not an oxidation state: in a salt it's usually smaller, and in an alloy it also counts how the atoms share the space.", "Our own script averages the atoms' charges, and gives any maximum of the density on a bond between two like atoms of a non-metal or metalloid to those atoms.", "The values leave out spin–orbit coupling.", "The remaining notes are on the crystal's structure and ground state.", "Where empty 5f levels set the gap, that in r²SCAN can be far narrower than a hybrid functional's, and we haven't tested it against measurement.", "With spin–orbit coupling a gap in r²SCAN is usually too narrow, so it needn't be nearer the real one than the gap without."], "structure": {"cell": {"a": 5.475, "b": 5.66, "c": 9.716, "beta": 124.13}, "sites": [["Mg", "2a", 0, 0, 0], ["Cd", "4e", 0.2401, 0.0484, 0.75], ["U", "2d", 0.5, 0, 0.5], ["O", "4e", 0.1304, 0.1921, 0.4401], ["O", "4e", 0.2526, 0.6945, 0.4383], ["O", "4e", 0.3618, 0.0575, 0.2491]], "relaxed_in": "r²SCAN", "starting_structure": "a calculated one from the Alexandria database"}, "values": {"mean_charges_e": {"Mg": 1.77, "Cd": 1.33, "U": 2.95, "O": -1.23}, "mean_basin_volumes_Å3": {"Mg": 4.7, "Cd": 14.2, "U": 13.7, "O": 13.0}}, "ground_state": {"method": "r²SCAN", "program": "our DFT code", "energy_above_hull_meV_per_atom": 11, "magnetic_order": "none"}, "run_times": {"this_property": ["Our DFT code, r²SCAN single point with Bader charges (20 atoms, 150 k-points): 7 s on 16 vCPUs (AMD EPYC)."]}}